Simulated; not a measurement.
{"formula": "MoO3", "space_group": "P6/mmm", "property": "effective masses", "method": {"name": "r²SCAN without spin–orbit coupling or phonons, as the bare bands' conductivity masses, averaged over each edge's carriers at 300 K", "program": "The DFT code and BoltzTraP2 26.3.1"}, "notes": ["A carrier's mass is the harmonic mean over directions.", "The distance to the next band is the least at one k-point, among the states within 0.1 eV of the edge."], "caution": "Some of these results are doubtful; see the notes after them.", "structure": {"cell": {"a": 7.375, "c": 3.79}, "sites": [["Mo", "3f", 0.5, 0, 0], ["O", "3g", 0.5, 0, 0.5], ["O", "6l", 0.2149, 0.4298, 0]], "relaxed_in": "r²SCAN", "starting_structure": "a calculated one from the Alexandria database"}, "values": {"electron_mass_mₑ": 0.28, "electron_masses_by_direction_mₑ": {"in the ab plane": 0.44, "along c": 0.16}, "electron_density_of_states_mass_mₑ": 0.7, "effective_density_of_conduction_states_at_300_K_per_cm3": 1.5e+19, "conduction_bottom_at": "Γ", "distance_to_the_next_conduction_band_eV": 0.06, "hole_mass_mₑ": 2.0, "hole_masses_by_direction_mₑ": {"in the ab plane": 3.1, "along c": 1.2}, "hole_density_of_states_mass_mₑ": 6.3, "effective_density_of_valence_states_at_300_K_per_cm3": 4e+20, "valence_top_at": "A", "distance_to_the_next_valence_band_eV": 0.0}, "ground_state": {"method": "r²SCAN", "program": "dft", "energy_above_hull_meV_per_atom": 111, "magnetic_order": "none"}, "notes_on_the_results": {"notes": ["Two bands meet at the valence top.", "The gap of these bands, 0.23 eV, is well under HSE06's with spin–orbit coupling, 0.88, so a light band's mass is probably too light.", "The remaining notes are on the crystal's structure and ground state.", "The crystal lies 111 meV per atom above another structure of this formula, one from the Materials Project in space group P2_1/c.", "Another structure of this formula, a measured one (COD 9014987) in space group Pnma, lies 83 meV per atom below the crystal.", "In r²SCAN, a gap as narrow as this crystal's is often half the real one, or less."], "on_the_method": {"known_error": "These bands' gap is far from HSE06's, which our tests don't cover, and a light band's mass can then be off by a factor of two or more."}}, "run_times": {"this_property": ["r²SCAN single point with band energies, 2 runs (12 atoms, 200 k-points): 8 s (bands at 1 k-point) and 12 s (bands at 42 k-points) on 4 vCPUs (AMD EPYC).", "r²SCAN single point with band energies, 5 runs (12 atoms, 200 k-points): from 9 s (bands at 174 k-points) to 10 s (bands at 320 k-points) on 16 vCPUs (AMD EPYC), summing to 48 s.", "BoltzTraP2, band interpolation and Boltzmann transport (12 atoms, 6 bands, 666 irreducible k-points): 30 s on 4 vCPUs (AMD EPYC).", "Together these used 16 vCPU-minutes."]}}